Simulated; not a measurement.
{"formula": "La7PS5", "space_group": "Cmcm", "property": "relaxed structure and formation energy", "method": {"name": "r²SCAN+rVV10", "program": "dft"}, "notes": ["A learned potential took the relaxation's first steps, and DFT finished it. No distortion of lower symmetry was looked for, except any that an order of spins or orbitals brings, so the crystal may be unstable against one.", "The hull is built from a list of measured and predicted phases of these elements, in the same method. Most of those were relaxed by a learned potential and then loosely by DFT, which in a few left the potential's cell as it was.", "The states at the Fermi level are averaged over about 0.1 eV.", "A label such as La1 counts that element's sites, in the structure's order.", "The formation energy is relative to double hcp La, black P (measured enthalpies usually start from red P or else from white P, which lies higher) and orthorhombic S₈.", "Our list of phases has no other structure of this formula, so none was compared."], "structure": {"cell": {"a": 4.117, "b": 13.716, "c": 24.087}, "sites": [["La", "4c", 0, 0.4682, 0.25], ["La", "8f", 0, 0.0925, 0.615], ["La", "8f", 0, 0.1929, 0.1846], ["La", "8f", 0, 0.3618, 0.5364], ["P", "4c", 0, 0.8154, 0.25], ["S", "4a", 0, 0, 0], ["S", "8f", 0, 0.2732, 0.0738], ["S", "8f", 0, 0.4481, 0.6434]], "relaxed_in": "r²SCAN+rVV10", "before_relaxation": {"source": "a calculated one from the Alexandria database", "space_group": "Cmcm", "cell": {"a": 4.114, "b": 13.755, "c": 24.197}, "sites": [["La", "4c", 0, 0.4668, 0.25], ["La", "8f", 0, 0.0914, 0.6141], ["La", "8f", 0, 0.1929, 0.1834], ["La", "8f", 0, 0.3618, 0.5365], ["P", "4c", 0, 0.8137, 0.25], ["S", "4a", 0, 0, 0], ["S", "8f", 0, 0.2735, 0.0737], ["S", "8f", 0, 0.4478, 0.6438]]}}, "values": {"formation_energy_eV_per_atom": -2.136, "energy_above_hull_meV_per_atom": 64, "cohesive_energy_eV_per_atom": 5.87, "band_gap_eV": 0.0, "states_at_fermi_level_per_eV_per_atom": 0.48, "unenhanced_sommerfeld_coefficient_mJ_per_K2_per_mol_of_atoms": 1.13, "density_g_per_cm3": 5.68, "volume_Å3_per_atom": 26.15, "magnetic_order": "none", "dimensions_of_bonding": 3, "is_polar": false, "nearest_neighbours_Å": {"La–S": 2.81, "La–P": 2.94}, "neighbours": {"La1": "2 S at 2.81 Å, 2 P at 2.94 Å and 12 La at 3.94 to 4.12 Å", "La2": "5 S (4 at 2.94 and 1 at 3.05 Å), 1 P at 3.49 Å and 4 La (2 at 3.94 and 2 at 3.96 Å) [LaS₅P octahedron, uneven bonds, angles 86 to 95°]", "La3": "3 S (1 at 2.89 and 2 at 2.99 Å), 2 P at 3.09 Å and 11 La (1 at 3.15 and 10 at 3.96 to 4.26 Å)", "La4": "6 S at 2.84 to 2.93 Å [LaS₆ octahedron]", "P": "8 La (2 at 2.94, 4 at 3.09 and 2 at 3.49 Å)", "S1": "6 La (4 at 2.93 and 2 at 3.05 Å)", "S2 and S3": "6 La at 2.81 to 2.99 Å"}, "lowest_mixture_of_other_formulas": [{"formula": "La6PS5", "space_group": "C2/m", "share_of_atoms": 0.923, "formation_energy_eV_per_atom": -2.383, "structure_is_from": "Alexandria"}, {"formula": "La", "share_of_atoms": 0.077}], "energy_above_that_mixture_meV_per_atom": 64}, "notes_on_the_results": {"notes": ["Through its 0 to 2 P and 2 to 6 S, each La shares edges with 6 to 12 La, and corners with 6 to 12 La (La–S/P–La 88 to 180°).", "No lower state came from starting with parallel or opposed spins."], "on_the_method": {"known_error": "On compounds with a large volume per atom in our tests, it missed measured formation enthalpies by 0.06 eV per atom and volumes by 1.7% on average. Its competing phases and elements may have used any of our builds. Put on one zero, their energies agreed within 0.13 meV per atom in nine of ten, but about one magnetic run in fifty ended in another state."}}, "run_times": {"relaxation_and_ground_state": ["The learned potential PET-MAD, first guess at the structure, which DFT may not use (26 atoms): 10 s on 4 vCPUs (AMD EPYC).", "r²SCAN+rVV10 single point, 15 runs: from 13 s (26 atoms, 48 k-points, light settings) to 6.9 min (52 atoms, 24 k-points, spin-polarised, light settings) on 16 vCPUs (Intel Xeon), summing to 21 min.", "r²SCAN+rVV10 relaxation, 2 runs (26 atoms, 6 steps): 44 s (54 k-points) and 58 s (160 k-points) on 16 vCPUs (Intel Xeon).", "r²SCAN+rVV10 single point with band energies (26 atoms, 80 k-points, bands at 122 k-points): 1.8 min on 16 vCPUs (Intel Xeon).", "Together these used 6.7 vCPU-hours."]}}